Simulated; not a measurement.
{"formula": "InSBr", "space_group": "P2_1/c", "property": "effective masses", "method": {"name": "r²SCAN+rVV10 without spin–orbit coupling or phonons, as the bare bands' conductivity masses, averaged over each edge's carriers at 300 K", "program": "The DFT code and BoltzTraP2 26.3.1", "known_error": "In our tests against HSE06 with spin–orbit coupling, r²SCAN's mean masses were 8% off for the electrons of 12 semiconductors and 13% off for the holes of nine, which were mostly too light."}, "notes": ["The layers lie in the bc plane.", "A carrier's mass is the harmonic mean over directions.", "The distance to the next band is the least at one k-point, among the states within 0.1 eV of the edge.", "The remaining notes are on the crystal's structure and ground state.", "The gap in r²SCAN+rVV10 is typically 20 to 30% too narrow, by our tests."], "values": {"electron_mass_mₑ": 0.43, "electron_masses_by_direction_mₑ": {"at 9° from the normal to the ab plane": 0.38, "along b": 0.45, "at 9° from a": 0.47}, "electron_mass_within_layers_mₑ": 0.41, "electron_density_of_states_mass_mₑ": 0.46, "effective_density_of_conduction_states_at_300_K_per_cm3": 7.8e+18, "conduction_bottom_at": "Γ", "distance_to_the_next_conduction_band_eV": 0.0, "hole_mass_mₑ": 1.9, "hole_masses_by_direction_mₑ": {"at 7° from the normal to the bc plane": 0.99, "along b": 2.9, "at 7° from c": 5.2}, "hole_mass_within_layers_mₑ": 3.6, "hole_density_of_states_mass_mₑ": 2.5, "effective_density_of_valence_states_at_300_K_per_cm3": 9.7e+19, "valence_top_at": "Γ", "distance_to_the_next_valence_band_eV": 0.05}, "structure": {"cell": {"a": 6.786, "b": 7.463, "c": 6.84, "beta": 112.97}, "sites": [["In", "4e", 0.0266, 0.1279, 0.2267], ["S", "4e", 0.2193, 0.1236, 0.971], ["Br", "4e", 0.2707, 0.6218, 0.026]], "relaxed_in": "r²SCAN+rVV10", "starting_structure": "a calculated one from the Open Quantum Materials Database"}, "ground_state": {"method": "r²SCAN+rVV10", "program": "dft", "energy_above_hull_meV_per_atom": 0, "magnetic_order": "none"}, "run_times": {"this_property": ["r²SCAN+rVV10 single point with band energies, 6 runs (12 atoms, 36 k-points): from 7 s (bands at 109 k-points) to 19 s (bands at 320 k-points) on 16 vCPUs (Intel Xeon), summing to 71 s.", "BoltzTraP2, band interpolation and Boltzmann transport (12 atoms, 7 bands, 679 irreducible k-points): 24 s on 4 vCPUs (AMD EPYC).", "Together these used 21 vCPU-minutes."]}}